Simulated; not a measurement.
{"formula": "CaAl2S4", "space_group": "Fddd", "property": "lattice thermal conductivity", "of": {"temperature_K": 600}, "method": {"name": "the phonons' Boltzmann equation with three-phonon, four-phonon and isotope scattering, and wave-like tunnelling between branches, on forces from r²SCAN", "program": "The DFT code, phono3py 4.13 and FourPhonon 1.3, with our own scripts for the force constants", "known_error": "In our test of r²SCAN near 300 K on 44 crystals that are bonded in three dimensions, it lay typically 13% above single crystals' measured values and 50% above polycrystals', and one in ten was off by a factor of 2."}, "notes": ["The crystal is taken as perfectly ordered, and any mixing of its elements on one kind of site, as in a solid solution, would usually lower the conductivity, and greatly if their masses differ widely.", "The conductivity is a mean over directions, for the perfect lattice as it is at 0 K, whether or not that survives to this temperature.", "The force constants were fitted to the forces in 36 randomly displaced supercells, with Born charges found by perturbation theory with r²SCAN.", "The strongest bonds set the cubic forces' share, which says little of a loosely held atom.", "The carriers' medians are weighted by the heat that each mode carries, and that of the free path needn't be the product of the other two. These medians follow whichever modes still carry the heat, so more scattering can raise them.", "The carriers' speed along a direction is only its part that way, and the figures that name no direction are of the mean.", "Branches are counted from the lowest at each wavevector.", "The phonons' mesh has 180 wavevectors, and a listed mode's share of the heat is that of all its equivalent wavevectors together. The modes nearest Γ also stand for the longer waves that the mesh misses, so their shares, and those of the lowest frequencies, depend on the mesh.", "Tunnelling between branches is in the conductivity, and is left out of the shares of the heat and of the medians.", "An element's sites are numbered in the order in which the structure lists them.", "Wavevectors q are in the reciprocal axes of the conventional cell.", "The remaining notes are on the crystal's structure and ground state.", "The gap in r²SCAN is typically 20 to 30% too narrow, by our tests."], "structure": {"origin_choice": 2, "cell": {"a": 12.084, "b": 20.072, "c": 20.233}, "sites": [["Ca", "8a", 0.125, 0.125, 0.125], ["Ca", "8b", 0.125, 0.125, 0.625], ["Ca", "16g", 0.125, 0.125, 0.3731], ["Al", "32h", 0.0841, 0.3038, 0.2499], ["Al", "32h", 0.1228, 0.2615, 0.7505], ["S", "32h", 0.001, 0.0002, 0.9155], ["S", "32h", 0.0011, 0.2503, 0.6661], ["S", "32h", 0.004, 0.3445, 0.4988], ["S", "32h", 0.0146, 0.079, 0.7509]], "relaxed_in": "r²SCAN", "starting_structure": "a calculated one from the Materials Project"}, "values": {"conductivity_W_per_m_K": 1.4, "conductivity_by_axis_W_per_m_K": {"a": 2.0, "b": 1.4, "c": 0.89}, "isotopically_pure_conductivity_W_per_m_K": 1.4, "conductivity_in_100_nm_grains_W_per_m_K": 1.3, "conductivity_by_axis_within_one_100_nm_grain_W_per_m_K": {"a": 1.7, "b": 1.3, "c": 0.78}, "frequency_below_which_heat_is_carried_in_100_nm_grains_cm-1": {"50%": 61, "90%": 304}, "percent_of_heat_by_the_lowest_three_branches_in_100_nm_grains": 54, "lattice_thermal_diffusivity_mm2_per_s": 0.78, "isochoric_heat_capacity_MJ_per_m3_K": 1.82, "heat_carriers": {"median_free_path_nm": 10, "median_speed_km_per_s": 3.2, "median_lifetime_ps": 2.9, "percent_of_heat_capacity_that_carries_half_the_heat": 0.58}, "heat_carriers_along_the_best_direction": {"median_speed_km_per_s": 2.4, "median_lifetime_ps": 2.8, "percent_of_heat_capacity_that_carries_half_the_heat": 0.39}, "heat_carriers_along_the_worst_direction": {"median_speed_km_per_s": 2.4, "median_lifetime_ps": 3.4, "percent_of_heat_capacity_that_carries_half_the_heat": 0.24}, "frequency_below_which_heat_is_carried_cm-1": {"50%": 52, "90%": 229}, "percent_of_heat_by_frequency_cm-1": {"0 to 50": 47, "50 to 100": 32, "100 to 150": 5, "150 to 200": 3, "200 to 250": 3, "250 to 300": 0, "300 to 350": 2, "350 to 400": 1, "400 to 450": 2, "over 450": 3}, "percent_of_heat_by_branch": {"1": 14, "2": 26, "3": 21, "4": 6, "5": 3, "6": 3, "7 to 168": 28}, "modes_that_carry_the_most_heat": [{"branch": 3, "at": "q = (1/5, 0, 0)", "equivalent_wavevectors": 2, "frequency_cm-1": 40, "speed_km_per_s": 7.1, "lifetime_ps": 14, "percent_of_heat": 5.3}, {"branch": 2, "at": "q = (1/5, 1/3, 0)", "equivalent_wavevectors": 4, "frequency_cm-1": 32, "speed_km_per_s": 4.1, "lifetime_ps": 15, "percent_of_heat": 3.1}, {"branch": 2, "at": "q = (1/5, 0, 1/3)", "equivalent_wavevectors": 4, "frequency_cm-1": 29, "speed_km_per_s": 3.6, "lifetime_ps": 16, "percent_of_heat": 2.7}, {"branch": 3, "at": "q = (0, 1/3, 0)", "equivalent_wavevectors": 2, "frequency_cm-1": 34, "speed_km_per_s": 6.1, "lifetime_ps": 8.7, "percent_of_heat": 2.4}, {"branch": 3, "at": "q = (1/5, 0, 1/3)", "equivalent_wavevectors": 4, "frequency_cm-1": 47, "speed_km_per_s": 6.2, "lifetime_ps": 4.7, "percent_of_heat": 2.3}, {"branch": 2, "at": "q = (1/5, 1/3, 1/3)", "equivalent_wavevectors": 8, "frequency_cm-1": 36, "speed_km_per_s": 3.8, "lifetime_ps": 7.0, "percent_of_heat": 2.3}, {"branch": 3, "at": "q = (0, 0, 1/3)", "equivalent_wavevectors": 2, "frequency_cm-1": 29, "speed_km_per_s": 5.2, "lifetime_ps": 10, "percent_of_heat": 2.0}, {"branch": 3, "at": "q = (1/5, 1/3, 0)", "equivalent_wavevectors": 4, "frequency_cm-1": 50, "speed_km_per_s": 6.1, "lifetime_ps": 4.2, "percent_of_heat": 2.0}], "heat_capacity_weighted_anharmonic_linewidth_percent_of_frequency": 3.8, "cubic_forces_at_classical_thermal_displacements_percent_of_harmonic": 22, "four_phonon_percent_of_heat_carrying_phonons_scattering": 13, "tunnelling_percent_of_conductivity": 37}, "ground_state": {"method": "r²SCAN", "program": "dft", "energy_above_hull_meV_per_atom": 0, "magnetic_order": "none"}, "notes_on_the_results": {"notes": ["The conductivity would be 11% higher without four-phonon scattering, and 3% higher in the relaxation-time approximation.", "Our own correction for the longest sound waves, which phono3py's mesh samples poorly, gives 9% of the conductivity.", "The grains' walls are taken to scatter every phonon. The conductivity in grains includes 0.53 W/(m K) of tunnelling, which was calculated again with the walls' scattering added to the modes' widths. The values by axis within one grain include tunnelling.", "Tunnelling isn't calculated again for the mean values without four-phonon scattering and with one isotope of each element, but is held at 0.53 W/(m K).", "By the fitted force constants, the lowest optical mode at Γ is 68 cm⁻¹, moving the atoms mostly along b, with 67% of its kinetic energy on S (18% on S3 and 18% on S4) and 32% on Al (19% on Al1 and 13% on Al2); and the lowest mode of the waves that double the cell, at the zone-boundary point q = (0, 0, 1), is 41 cm⁻¹, moving the atoms mostly along b, with 60% of its kinetic energy on S (16% on S3 and 15% on S1), 26% on Al (14% on Al1 and 12% on Al2) and 14% on Ca. A mode can be low because its atoms are heavy, so these shares needn't show which atom is held most loosely.", "A separate calculation of its harmonic spectrum, by frozen waves, found no imaginary mode at its own wavevectors."]}, "run_times": {"this_property": ["Drawing of randomly displaced supercells: 4 s on 4 vCPUs (AMD EPYC).", "r²SCAN single point, 40 runs: from 19 s (224 atoms, 1 k-point) to 2.1 min (280 atoms, 4 k-points) on 16 vCPUs (AMD EPYC), summing to 34 min.", "r²SCAN DFPT permittivity and Born charges with their ground state (56 atoms, 2×2×2 k-mesh, further k-points of its own for the field's response): 54 s on 16 vCPUs (AMD EPYC).", "phono3py and FourPhonon, phonon Boltzmann transport with three-phonon scattering and randomly sampled four-phonon processes, after a fit of force constants to given forces (56 atoms, 180 three-phonon q-points): 38 min on 16 vCPUs (Intel Xeon).", "Together these used 19 vCPU-hours."]}}